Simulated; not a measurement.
{"formula": "La8P3Te4S", "space_group": "R-3m", "property": "orbital make-up of the electronic states", "method": {"name": "r²SCAN+rVV10, with Löwdin's projections of the states", "program": "our DFT code", "known_error": "In our tests on 61 crystals, our DFT code and VASP agreed within 0.05 eV on a centre and 1 point on a share nine times in ten, but another choice of orbitals often changes a share by 10 to 60% of itself, and typically moves a centre by 0.1 eV, or by 0.3 for an early metal's d and 0.7 for a metal's p."}, "notes": ["Our DFT code projects the states on free atoms' orbitals, made orthogonal by Löwdin's method, and our own script averages over energy, so counts and shares are approximate.", "A shell's centre is the mean energy of the middle 80% of its filled states, over all its element's atoms, and its marks are the means around their 10% and 90% points. Its count includes its share of the bonds, so a formally empty shell has one too.", "Energies are from the Fermi level, and states are counted down to −12 eV, or −17 for La 5d, P 3p, Te 5s, Te 5p and S 3p. A shell may have gaps between its marks, so its centre is a mean and needn't be a level. Weight in a distant band can pull a mark far out, and the centre too.", "Densities of states are of both spins, and are converged to about 5%, except beside narrow peaks and in dips. Those at the Fermi level are averaged over about 0.1 eV, so beside a steep edge they take in its tail.", "The rest of the states lies in shells that aren't named, such as most elements' outer s, or in no orbital, as between the atoms. Most metals' empty p shells aren't projected on, so their neighbours' counts and shares take in part of that weight.", "The d shell of La is wide enough to take in part of the neighbours' states, so its weight in the filled states and at the Fermi level can be too high.", "The f shell of La is empty in the free atom, so its count is mixed in from other states, and its weight in the filled states and at the Fermi level depends much on the projection.", "These states are calculated without spin–orbit coupling, which would split Te 5p."], "values": {"filled_shells": {"La 5d": {"electrons_per_atom": 2.1, "centre_eV": null, "lower_mark_eV": null, "upper_mark_eV": -0.3}, "La 4f": {"electrons_per_atom": 0.2, "centre_eV": -2.3, "lower_mark_eV": -5.2, "upper_mark_eV": -0.2}, "P 3p": {"electrons_per_atom": 3.7, "centre_eV": -2.69, "lower_mark_eV": -3.6, "upper_mark_eV": -2.3}, "Te 5s": {"electrons_per_atom": 1.6, "centre_eV": -11.81, "lower_mark_eV": -12.0, "upper_mark_eV": -11.6}, "Te 5p": {"electrons_per_atom": 4.4, "centre_eV": -3.5, "lower_mark_eV": -4.4, "upper_mark_eV": -2.4}, "S 3p": {"electrons_per_atom": 4.5, "centre_eV": -4.53, "lower_mark_eV": -4.9, "upper_mark_eV": -3.6}}, "states_at_the_fermi_level_per_eV_per_atom": 0.39, "mean_states_per_eV_per_atom_in_ranges_from_the_fermi_level": {"−1.5 to 0 eV": 0.21, "−0.3 to 0 eV": 0.45, "0 to 0.3 eV": 0.42, "0 to 1.5 eV": 0.78}, "shares_at_the_fermi_level_percent": {"La 5d": 76, "La 4f": 12, "Te 5p": 4, "P 3p": 3, "S 3p": 1, "the rest": 5}, "states_at_the_fermi_level_per_eV_per_atom_of_its_element": {"La 5d": 0.6, "La 4f": 0.093, "P 3p": 0.054, "Te 5s": 0.002, "Te 5p": 0.069, "S 3p": 0.033}}, "structure": {"cell": {"a": 8.678, "c": 22.234}, "sites": [["La", "6c", 0, 0, 0.2387], ["La", "18h", 0.1653, 0.8347, 0.0948], ["P", "9d", 0.5, 0, 0.5], ["Te", "3a", 0, 0, 0], ["Te", "9e", 0.5, 0, 0], ["S", "3b", 0, 0, 0.5]], "relaxed_in": "r²SCAN+rVV10", "starting_structure": "a calculated one from the Alexandria database"}, "ground_state": {"method": "r²SCAN+rVV10", "program": "our DFT code", "energy_above_hull_meV_per_atom": 0, "magnetic_order": "none"}, "notes_on_the_results": {"notes": ["Part of La 5d lies far down, among the s bands, which pull its lower mark down to −8.4 eV, and can pull its centre too, which comes out at −2.98 eV, so neither is given as a value.", "Within 1.5 eV of the Fermi level the density of states, per eV and atom and averaged over about 0.1 eV, is highest (2.03) at the upper end of that range. Unaveraged, it is under 0.002, as in a gap or a very light band, from about −1.77 to −1.22 eV."]}, "run_times": {"this_property": ["Our DFT code, r²SCAN+rVV10 single point with density of states (16 atoms, 5×5×5 k-mesh, 9×9×9 k-mesh for the density of states): 48 s on 16 vCPUs (AMD EPYC)."]}}